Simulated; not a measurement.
{"material": "LuOsB2", "space_group": "Pnma (62)", "method": "Plane-wave PAW DFT in our DFT code, on a perfect, fully ordered crystal, which may really be disordered, or stable only at another pressure or temperature. The main method, r²SCAN, relaxed it at 0 K within its space group, and searched its primitive cell for a lower electronic or magnetic state. Its Fermi surface is in r²SCAN, PBEsol, LAK (the meta-GGA of Lebeda, Aschebrock and Kümmel), HSE06 and r²SCAN with spin–orbit coupling, all from that structure and any moments, with no further search. Spin–orbit coupling is left out unless it's named. The interpolated bands were cut into sheets at a row of energies, for a thermal mean at 295 K, and Chambers's formula was summed over the electrons' semiclassical orbits on them, without magnetic breakdown. Except in any section on phonons, the scattering isn't calculated. Every state is assumed to have either the same mean free path λ or the same relaxation time, whose size then cancels from the weak-field Hall coefficient.", "definitions": "The Hall tensor R is that of E = (R B) × J, and is negative for electrons. Its mean is a third of its trace. The Hall density is 1/|eR|, from that mean, and counts the carriers only for a single round pocket. ρλ is the resistivity times an equal path, and its mean is that of the mean conductivity. The Hall mobility is the size of the mean R over the mean resistivity, so in an anisotropic metal it mixes directions. It's left out where the anisotropy is extreme, or puts it above the mobility for every choice of axes. The ballistic conductance is per area of the named plane. x lies along a, y in the plane of a and b, and z at right angles to both.", "tests": "Our tests, as shares of a Hall tensor's largest component (or of 0.5e-10 m³/C, if that is more), for assumed scattering: in the main method, finer meshes and sheets moved about 4,000 metals' tensors at 0 K by a median 0.3%, about one in 100 by over 10%, and the worst by 56%. Our own sum over the triangles stands in for the orbits where the usual sheets failed, where ρλ differs over tenfold between directions, or where the tensors at 0 and 295 K lie very far apart. In PBEsol, VASP with BoltzTraP2 repeated 131 cells of up to 8 atoms within a median 2.5% for equal paths and 5% for equal times, though a tenth were over about 20% off, and the worst 73%. The finer settings moved the mean transverse magnetoresistance at 100 T nm by a median 0.3% of itself and up to 20%, where it's over 0.001%. HSE06's k-mesh is twice as coarse as the others', and neither it nor the phonons' meshes were tested.", "lab_check": "Our Hall coefficients missed their lab check, which was fixed beforehand for equal paths. In 15 nonmagnetic compounds at room temperature, two of them silicides and none an aluminide, the main method's differed from the measured ones by a median 59%, with one sign wrong, and 5 of 14 elements' signs were wrong too. For equal times the compounds' differed by 57%, with no sign wrong. With the phonons' own scattering they differed by 39%, with no sign wrong, in the 14 that gave a value. Most of the measurements are of films or were read off figures, and three doubtful ones were left out. Other studies of three of our worst misses, which we looked for only afterwards, differ from those used by up to tenfold and lie nearer to ours, so these figures may overstate our errors up to twofold.", "series": ["Crystals in Pnma with 8 B, 4 Os and 4 X in the primitive cell: Hall coefficients"], "doubts": ["Some of these results are doubtful; see the notes after them."], "with_the_phonons'_scattering": "Its phonons weren't calculated, so its stability is unchecked too.", "Hall_coefficient_at_295_K_for_assumed_scattering_1e-10_m3_C": {"r²SCAN": {"equal_mean_free_paths": {"field along a": -10.5, "field along b": 5.0, "field along c": -0.095, "mean": -1.85}, "equal_relaxation_times": {"field along a": -18.7, "field along b": -1.94, "field along c": -3.81, "mean": -8.14}}, "PBEsol": {"equal_mean_free_paths": {"field along a": -8.65, "field along b": 3.01, "field along c": -0.484, "mean": -2.04}, "equal_relaxation_times": {"field along a": -15.3, "field along b": -2.15, "field along c": -3.39, "mean": -6.95}}, "LAK": {"equal_mean_free_paths": {"field along a": -12.8, "field along b": 8.58, "field along c": 1.3, "mean": -0.962}, "equal_relaxation_times": {"field along a": -23.0, "field along b": 1.7, "field along c": -0.972, "mean": -7.44}}, "HSE06": {"equal_mean_free_paths": {"field along a": -21.5, "field along b": 16.2, "field along c": 7.76, "mean": 0.832}, "equal_relaxation_times": {"field along a": -38.2, "field along b": 8.17, "field along c": 11.5, "mean": -6.16}}, "r²SCAN with spin–orbit coupling": {"equal_mean_free_paths": {"field along a": -17.8, "field along b": 12.3, "field along c": -1.33, "mean": -2.3}, "equal_relaxation_times": {"field along a": -13.2, "field along b": 6.29, "field along c": -11.9, "mean": -6.28}}}, "its_mean_for_equal_paths": {"sign": "The methods disagree on its sign.", "range_across_methods_1e-10_m3_C": 3.13, "as_percent_of_their_mean_size": 200.0, "equal_times_give_the_opposite_sign_in": ["HSE06"]}, "from_that_mean": {"r²SCAN": {"sign": "as of electrons", "Hall_density_1e22_per_cm3": 3.37, "Hall_density_per_atom": 0.4, "Hall_mobility_for_each_nm_of_path_cm2_V_s": 0.592}, "PBEsol": {"sign": "as of electrons", "Hall_density_1e22_per_cm3": 3.06, "Hall_density_per_atom": 0.364, "Hall_mobility_for_each_nm_of_path_cm2_V_s": 0.687}, "r²SCAN with spin–orbit coupling": {"sign": "as of electrons", "Hall_density_1e22_per_cm3": 2.72, "Hall_density_per_atom": 0.323, "Hall_mobility_for_each_nm_of_path_cm2_V_s": 0.516}}, "by_band_in_r²SCAN_for_equal_paths": {"about": "The bands near the Fermi level, upwards in energy, but for those with next to no part. Two that a screw axis sticks together on a face of the zone count as one.", "bands": [{"percent_of_the_conductivity": 47.9, "part_of_the_mean_Hall_coefficient_1e-10_m3_C": 10.0}, {"percent_of_the_conductivity": 52.1, "part_of_the_mean_Hall_coefficient_1e-10_m3_C": -11.9}]}, "magnetoresistance": {"about": "The rise of the resistivity in a field, in % and to no finer than 0.001, for equal paths. It depends only on the field times the path. A mean is over fields and currents along x, y and z. These values have no lab check.", "transverse_mean": {"r²SCAN": {"100 T nm": 2.0, "1000 T nm": 56.0}, "PBEsol": {"100 T nm": 2.0, "1000 T nm": 58.0}, "LAK": {"100 T nm": 1.9, "1000 T nm": 54.0}, "HSE06": {"100 T nm": 1.7, "1000 T nm": 57.0}, "r²SCAN with spin–orbit coupling": {"100 T nm": 2.2, "1000 T nm": 71.0}}, "longitudinal_mean": {"r²SCAN": {"100 T nm": 1.1, "1000 T nm": 18.0}, "PBEsol": {"100 T nm": 1.1, "1000 T nm": 19.0}, "LAK": {"100 T nm": 1.1, "1000 T nm": 18.0}, "HSE06": {"100 T nm": 0.89, "1000 T nm": 17.0}, "r²SCAN with spin–orbit coupling": {"100 T nm": 0.59, "1000 T nm": 9.5}}, "in_r²SCAN_at_100_T_nm": {"field along x": {"current along x": 1.5, "current along y": 2.1, "current along z": 1.8}, "field along y": {"current along x": 3.6, "current along y": 1.4, "current along z": 1.7}, "field along z": {"current along x": 1.4, "current along y": 1.3, "current along z": 0.53}}}, "Fermi_surface": {"r²SCAN": {"rho_lambda_1e-16_ohm_m2": {"along a": 27.6, "along b": 32.6, "along c": 34.7, "mean": 31.3}, "mean_speed_1e5_m_s": 2.49, "ballistic_conductance_1e15_S_m2": {"(001)": 0.229, "(100)": 0.261, "(010)": 0.231, "(110)": 0.249, "(101)": 0.235, "(011)": 0.23, "(111)": 0.239}}, "PBEsol": {"rho_lambda_1e-16_ohm_m2": {"along a": 25.7, "along b": 31.1, "along c": 33.4, "mean": 29.7}, "mean_speed_1e5_m_s": 2.34, "ballistic_conductance_1e15_S_m2": {"(001)": 0.239, "(100)": 0.278, "(010)": 0.242, "(110)": 0.264, "(101)": 0.25, "(011)": 0.241, "(111)": 0.252}}, "LAK": {"rho_lambda_1e-16_ohm_m2": {"along a": 30.2, "along b": 34.9, "along c": 35.3, "mean": 33.3}, "mean_speed_1e5_m_s": 2.57, "ballistic_conductance_1e15_S_m2": {"(001)": 0.221, "(100)": 0.241, "(010)": 0.216, "(110)": 0.232, "(101)": 0.22, "(011)": 0.218, "(111)": 0.224}}, "HSE06": {"rho_lambda_1e-16_ohm_m2": {"along a": 35.9, "along b": 42.4, "along c": 43.7, "mean": 40.4}, "mean_speed_1e5_m_s": 3.0, "ballistic_conductance_1e15_S_m2": {"(001)": 0.182, "(100)": 0.201, "(010)": 0.177, "(110)": 0.192, "(101)": 0.182, "(011)": 0.179, "(111)": 0.186}}, "r²SCAN with spin–orbit coupling": {"rho_lambda_1e-16_ohm_m2": {"along a": 44.2, "along b": 43.9, "along c": 45.5, "mean": 44.5}, "mean_speed_1e5_m_s": 2.02, "ballistic_conductance_1e15_S_m2": {"(001)": 0.164, "(100)": 0.164, "(010)": 0.165, "(110)": 0.173, "(101)": 0.165, "(011)": 0.166, "(111)": 0.171}}}, "at_0_K": {"Hall_coefficient_1e-10_m3_C": {"r²SCAN": {"equal_mean_free_paths": {"field along a": -11.6, "field along b": 5.21, "field along c": 0.517, "mean": -1.95}, "equal_relaxation_times": {"field along a": -20.6, "field along b": -3.55, "field along c": -5.39, "mean": -9.85}}, "HSE06": {"equal_mean_free_paths": {"field along a": -24.3, "field along b": 16.2, "field along c": 8.03, "mean": -0.018}, "equal_relaxation_times": {"field along a": -40.5, "field along b": 9.05, "field along c": 13.5, "mean": -5.99}}, "r²SCAN with spin–orbit coupling": {"equal_mean_free_paths": {"field along a": -24.4, "field along b": 16.5, "field along c": -1.87, "mean": -3.23}, "equal_relaxation_times": {"field along a": -18.2, "field along b": 10.7, "field along c": -19.0, "mean": -8.83}}}, "largest_change_of_a_component_with_finer_meshes_and_sheets_in_r²SCAN": {"equal_mean_free_paths": {"1e-10_m3_C": 0.008, "percent_of_the_largest_component": 0.1}, "equal_relaxation_times": {"1e-10_m3_C": 0.041, "percent_of_the_largest_component": 0.2}}}, "copper_calculated_likewise": {"Hall_coefficient_at_295_K_1e-10_m3_C": {"with_the_phonons'_scattering": {"r²SCAN": -0.399, "PBEsol": -0.389, "RPBE": -0.477}, "equal_mean_free_paths": {"r²SCAN": -0.357, "PBEsol": -0.358, "LAK": -0.35, "HSE06": -0.375}, "equal_relaxation_times": {"r²SCAN": -0.452, "PBEsol": -0.453, "LAK": -0.444, "HSE06": -0.472}}, "transverse_magnetoresistance_at_100_T_nm_percent": {"r²SCAN": 0.027, "PBEsol": 0.027, "LAK": 0.027, "HSE06": 0.028}}, "structure_in_r²SCAN": {"conventional_cell": {"lengths_A": [5.7786, 5.2431, 6.2821], "angles_deg": [90.0, 90.0, 90.0]}, "primitive_vectors_A": [[5.7786, 0.0, 0.0], [0.0, 5.2431, 0.0], [0.0, 0.0, 6.2821]], "fractional_sites": [["Lu", 0.0102, 0.25, 0.1676], ["Lu", 0.4898, 0.75, 0.6676], ["Lu", 0.9898, 0.75, 0.8324], ["Lu", 0.5102, 0.25, 0.3324], ["Os", 0.177, 0.25, 0.6803], ["Os", 0.323, 0.75, 0.1803], ["Os", 0.823, 0.75, 0.3197], ["Os", 0.677, 0.25, 0.8197], ["B", 0.1411, 0.5814, 0.4628], ["B", 0.3589, 0.4186, 0.9628], ["B", 0.8589, 0.0814, 0.5372], ["B", 0.6411, 0.9186, 0.0372], ["B", 0.8589, 0.4186, 0.5372], ["B", 0.6411, 0.5814, 0.0372], ["B", 0.1411, 0.9186, 0.4628], ["B", 0.3589, 0.0814, 0.9628]]}, "notes_on_the_results": {"doubts": ["In HSE06 the program warned of a possible lower state, with a gap or unpaired spins, though true metals can get that warning too. None was searched for.", "For a field along at least one axis, the Hall coefficient's sign depends on the scattering.", "In r²SCAN its bands' parts of the mean Hall coefficient for equal paths nearly cancel, so unequal scattering could change even its sign."]}, "run_times": ["r²SCAN relaxation of the crystal, with a search for lower electronic states, in our DFT code (16 atoms): 201 s on 32 vCPUs (AMD EPYC).", "r²SCAN Fermi sheets at 295 K, with their orbits in a magnetic field, in our DFT code (16 atoms): 867 s on 16 vCPUs (Intel Xeon).", "r²SCAN Fermi sheets at 0 K, with their orbits in a magnetic field, in our DFT code, 2 runs (16 atoms): 57 to 87 s each on 16 vCPUs (AMD EPYC).", "PBEsol Fermi sheets at 295 K, with their orbits in a magnetic field, in our DFT code (16 atoms): 331 s on 16 vCPUs (Intel Xeon).", "LAK Fermi sheets at 295 K, with their orbits in a magnetic field, in our DFT code (16 atoms): 283 s on 16 vCPUs (AMD EPYC).", "HSE06 Fermi sheets at 295 K, with their orbits in a magnetic field, in our DFT code (16 atoms): 566 s on 16 vCPUs (Intel Xeon).", "HSE06 Fermi sheets at 0 K, with their orbits in a magnetic field, in our DFT code (16 atoms): 131 s on 16 vCPUs (Intel Xeon).", "r²SCAN with spin–orbit coupling Fermi sheets at 295 K, with their orbits in a magnetic field, in our DFT code (16 atoms): 390 s on 16 vCPUs (Intel Xeon).", "r²SCAN with spin–orbit coupling Fermi sheets at 0 K, with their orbits in a magnetic field, in our DFT code (16 atoms): 179 s on 16 vCPUs (AMD EPYC)."]}